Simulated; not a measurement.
{"formula": "C6H10Cl2N2", "space_group": "P-1", "property": "spin–orbit splittings at the band edges", "method": {"name": "r²SCAN with spin–orbit coupling", "program": "dft", "known_error": "In our tests on 11 semiconductors with no atom heavier than tellurium, r²SCAN's split-off energies were typically 5% under the measured ones (in Carrier and Wei, arXiv:cond-mat/0403409), while its gaps are usually too narrow, and its spin splittings have had only one test against measurement (Sakano et al., arXiv:1205.3005)."}, "notes": ["The bands, and so the gap, were made self-consistent with spin–orbit coupling, with no atom moved.", "The crystal has an inversion, which with time reversal keeps every level twofold, so no band's spins are split.", "Coordinates of k are in the reciprocal axes of the conventional cell.", "The remaining notes are on the crystal's structure and ground state.", "In a crystal of molecules, the gap in r²SCAN+rVV10 was typically 35 to 45% narrower than by G₀W₀ in our tests."], "structure": {"cell": {"a": 7.02, "b": 7.266, "c": 8.76, "alpha": 79.04, "beta": 70.16, "gamma": 69.4}, "sites": [["C", "2i", 0.2007, 0.1285, 0.0816], ["C", "2i", 0.2323, 0.1002, 0.3672], ["C", "2i", 0.2363, 0.0141, 0.236], ["C", "2i", 0.2612, 0.9833, 0.5061], ["C", "2i", 0.2675, 0.8115, 0.2508], ["C", "2i", 0.2947, 0.7013, 0.3923], ["H", "2i", 0.0371, 0.1513, 0.0829], ["H", "2i", 0.1064, 0.4248, 0.1325], ["H", "2i", 0.2042, 0.2569, 0.3651], ["H", "2i", 0.2326, 0.3798, 0.9356], ["H", "2i", 0.2586, 0.0404, 0.6127], ["H", "2i", 0.2693, 0.7401, 0.1522], ["H", "2i", 0.3046, 0.0444, 0.9768], ["H", "2i", 0.3101, 0.709, 0.6226], ["H", "2i", 0.3156, 0.545, 0.4136], ["H", "2i", 0.3727, 0.3201, 0.0714], ["N", "2i", 0.2311, 0.3248, 0.0542], ["N", "2i", 0.2909, 0.7893, 0.5148], ["Cl", "2i", 0.1493, 0.3879, 0.7116], ["Cl", "2i", 0.3656, 0.7048, 0.8513]], "relaxed_in": "r²SCAN+rVV10", "starting_structure": "a measured one from the Crystallography Open Database"}, "values": {"r²SCAN_gap_without_the_coupling_eV": 3.17, "r²SCAN_gap_with_the_coupling_eV": 3.16, "valence_top_at": "near k = (0.03, −0.22, 0.19)", "conduction_bottom_at": "near k = (−0.04, 0.46, 0.46)", "valence_spin_splitting_meV": 0, "valence_spin_splitting_coefficient_α_eV_Å": 0, "conduction_spin_splitting_meV": 0, "conduction_spin_splitting_coefficient_α_eV_Å": 0}, "ground_state": {"method": "r²SCAN+rVV10", "program": "dft", "energy_above_hull_meV_per_atom": 167, "magnetic_order": "none"}, "notes_on_the_results": {"notes": ["Without the coupling, neither edge is a threefold level that lies clear of the other bands, so no split-off energy is given.", "The remaining notes are on the crystal's structure and ground state.", "Its volume ends 5% smaller than in the measured structure from which it began. The calculation leaves out thermal and zero-point expansion.", "Another structure of this formula, a measured one (COD 7101077) in space group P-1 too, made of separate Cl and C₆H₁₀N₂ groups whose atoms are bonded differently, lies 20 meV per atom below the crystal."]}, "run_times": {"this_property": ["r²SCAN single point, 2 runs (40 atoms): 7 s (24 k-points) and 24 s (120 k-points) on 16 vCPUs (Intel Xeon).", "r²SCAN single point with band energies, 3 runs (40 atoms, 24 k-points): from 12 s (bands at 68 k-points) to 19 s (bands at 106 k-points) on 16 vCPUs (Intel Xeon), summing to 46 s.", "r²SCAN+SOC single point with band energies (40 atoms, 24 k-points, with a search for the band edges over many further k-points): 26 s on 16 vCPUs (Intel Xeon).", "Together these used 27 vCPU-minutes."]}}